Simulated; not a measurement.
{"formula": "Ag3Zn", "space_group": "P6_3/mmc", "property": "electric field gradients and quadrupole couplings", "method": {"name": "r²SCAN", "program": "dft", "known_error": "In our tests on 74 crystals, 83 quadrupole couplings of various elements lay typically 10% from the measured ones, and within 25% four times in five, though small ones can be far off."}, "notes": ["The gradients are for atoms at rest. Vzz is the tensor's principal value of largest size. A coupling is the size of eQVzz/h, for the isotope's tabulated quadrupole moment Q (Stone, IAEA, INDC(NDS)-0833, 2021)."], "caution": "Some of these results are doubtful; see the notes after them.", "structure": {"cell": {"a": 5.723, "c": 4.64}, "sites": [["Ag", "6h", 0.8313, 0.6626, 0.25], ["Zn", "2c", "1/3", "2/3", 0.25]], "relaxed_in": "r²SCAN", "starting_structure": "a calculated one from the Materials Project"}, "values": {"sites": {"Ag": {"Vzz_1e21_V_per_m2": -1.55, "asymmetry": 0.95}, "Zn": {"Vzz_1e21_V_per_m2": -0.66, "asymmetry": 0.0, "Vzz_axis": "along c", "isotope": "67Zn", "quadrupole_coupling_size_MHz": 1.96, "highest_NQR_line_MHz": 0.587}}}, "ground_state": {"method": "r²SCAN", "program": "dft", "energy_above_hull_meV_per_atom": 17, "magnetic_order": "none"}, "notes_on_the_results": {"notes": ["At Ag, a coarser mesh of k-points may change the gradient by up to a quarter, or by 0.04 × 10²¹ V/m² where it is small.", "Where the asymmetry is near 1, Vzz's sign and axis say little."]}, "run_times": {"this_property": ["r²SCAN single point with electric field gradients (8 atoms, 3,528 k-points): 17 s on 16 vCPUs (AMD EPYC).", "r²SCAN single point with electric field gradients (8 atoms, 1,694 k-points): 23 s on 4 vCPUs (AMD EPYC).", "Together these used 6.1 vCPU-minutes."]}}